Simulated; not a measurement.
{"formula": "Pd5CuGa6", "space_group": "Cmmm", "property": "plasma frequency and Fermi velocity", "method": {"name": "r²SCAN", "program": "The DFT code and BoltzTraP2 26.3.1", "known_error": "In our tests on 28 metals, its plasma frequencies missed the measured ones by 13% in the median and were mostly too high, most of all in the magnets Fe and FeSn, at 1.7 and 2.6 times the measured."}, "notes": ["BoltzTraP2 interpolated the bands from 1368 irreducible k-points. The sums over the Fermi surface are at 300 K, without spin–orbit coupling. The plasma frequency is Drude's, unscreened. All electrons are taken to have one mean free path λ, which isn't calculated. Correlations that make electrons heavier are left out."], "structure": {"cell": {"a": 4.294, "b": 12.93, "c": 6.217}, "sites": [["Pd", "2a", 0, 0, 0], ["Pd", "4i", 0, 0.3323, 0], ["Pd", "4j", 0, 0.3331, 0.5], ["Cu", "2d", 0, 0, 0.5], ["Ga", "4l", 0, 0.5, 0.2549], ["Ga", "8n", 0, 0.1647, 0.252]], "relaxed_in": "r²SCAN", "starting_structure": "a calculated one from the Alexandria database"}, "values": {"plasma_frequency_eV": 6.28, "rms_fermi_velocity_1e5_m_per_s": 9.01, "resistivity_times_mean_free_path_1e-16_ohm_m2": 11.6, "lowest_plasma_frequency_eV": 5.76, "highest_plasma_frequency_eV": 6.53, "resistivity_times_mean_free_path_along_best_axis_1e-16_ohm_m2": 10.9, "resistivity_times_mean_free_path_along_worst_axis_1e-16_ohm_m2": 13.4}, "ground_state": {"method": "r²SCAN", "program": "dft", "energy_above_hull_meV_per_atom": 96, "magnetic_order": "none"}, "notes_on_the_results": {"notes": ["The plasma frequency is 6.53 eV along a, 6.51 along c and 5.76 along b, with a root mean square of 6.28. On their own k-mesh, these sums have 0.27 states per eV and atom at the Fermi level.", "The resistivity times λ is 10.9 × 10⁻¹⁶ Ω m² along a, 11.0 along c and 13.4 along b, with a harmonic mean of 11.6.", "The remaining notes are on the crystal's structure and ground state.", "The crystal's relaxation began in space group C2/m with 12 atoms in the primitive cell, and ended within 0.03 Å of the higher symmetry of space group Cmmm."]}, "run_times": {"this_property": ["r²SCAN single point with band energies, 8 runs (12 atoms, 270 k-points): from 9 s (bands at 88 k-points) to 34 s (bands at 320 k-points) on 16 vCPUs, summing to 2.7 min.", "BoltzTraP2, band interpolation and Boltzmann transport, 4 runs (12 atoms): from 11 s (8 bands, 88 irreducible k-points) to 20 s (8 bands, 1,368 irreducible k-points) on 4 vCPUs (AMD EPYC), summing to 55 s.", "Together these used 47 vCPU-minutes."]}}